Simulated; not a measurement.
{"property": "how strain changes a hop's barrier", "host": "diamond", "formula": "C", "defect": "an interstitial W", "symbol": "W_i", "method": "Plane-wave PAW DFT, in a supercell of 256 sites with one k-point away from Γ, Gaussian smearing of 0.01 eV and no symmetry, at 0 K and without vibrations, dispersion or spin–orbit coupling. The starts are the lowest form and the highest saddle of the lowest path for long-range travel that a search with elastic bands had found in r²SCAN, without strain and with an older build. r²SCAN relaxed the atoms to 0.005 eV/Å without strain, and to 0.01 at each strain of the series. The saddle, to twice those forces, came from a minimum-mode search that tested its curvature and order once but not its ends, and was mostly followed by relaxations across that mode and our own Newton steps along it. HSE06 and PBEsol each moved the atoms again, without strain. Each method has its own lattice and elastic constants, and its cutoff's middle is 450 eV in r²SCAN, 390 eV in HSE06 and 390 eV in PBEsol. Each relaxed cell was searched for lower electronic states. A strained one starts from the unstrained structure and magnetic order, so another form may come lower under strain. Dipoles come from the stress less the perfect supercell's, averaged over the defect's own symmetry.", "known_error": "This kind missed its check against measurements. The main methods missed five measured migration volumes, all small, by 93% of their mean size on average. Only one was in a host with a gap, germanium, where r²SCAN has the right sign but over twice the size. No saddle's anisotropy was checked. A migration volume can depend on the supercell's size, mostly in oxides and Ge. In r²SCAN a larger supercell changed 13 of 77 migration volumes by over 10% and 0.5 Å³, with a median of 19% among those. Ten of them were among the 32 in oxides, and two among the five in Ge.", "definitions": "Strain and stress are positive in tension. The conventional cell's a lies along x and its b in the plane of x and y, and tensors are listed as xx, yy, zz, yz, xz and xy. The elastic dipole is minus the formation energy's slope in the strain, with the atoms' chemical potentials fixed. The relaxation volume is that energy's slope in the pressure, where 1 Å³ is 6.24 meV/GPa. It's the crystal's change of volume at a fixed number of sites. An atom's listed neighbours are only its nearest, and may leave out bonds that are over about a tenth longer. The barrier is the saddle's energy over the lowest form's, which needn't lie beside it, and leaves out the defect's formation. The migration dipole is the saddle's less the mean over the lowest form's orientations, and a positive migration volume means that pressure raises the barrier. Under biaxial strain the crystal is a film on the named plane with a free face, and under uniaxial stress a bar along the named direction with free sides, both by linear elasticity. Slopes are for the printed orientation under each equivalent plane or direction. The series takes at each sign the one that lowers the energy most, as if the defect could turn, and does so for the form and the saddle separately, so it gives the easiest copy of this hop, which needn't be enough for long-range travel. The barrier's slopes hold only while a strain splits the lowest form's orientations by less than kT.", "notes": ["Another form lay within 0.15 eV of the lowest, and could fall below it under strain.", "This charge needn't be the stable one at a given Fermi level.", "At a biaxial strain of -2% in r²SCAN, the saddle may have changed its form, as its spin moved."], "host_crystal": {"space_group": "Fd-3m", "a_b_c_Å": {"r²SCAN": [3.56, 3.56, 3.56], "HSE06": [3.545, 3.545, 3.545], "PBEsol": [3.554, 3.554, 3.554]}, "volume_per_atom_Å3": {"r²SCAN": 5.64, "HSE06": 5.57, "PBEsol": 5.61}, "bulk_modulus_GPa": {"r²SCAN": 451, "HSE06": 471, "PBEsol": 451}, "elastic_constants_in_r²SCAN_GPa": {"C11": 1113, "C12": 120, "C44": 588}, "band_gap_eV": {"r²SCAN": 4.36, "HSE06": 5.33, "PBEsol": 4.03}, "gap_under_pressure_meV_per_GPa": {"r²SCAN": 5.1, "HSE06": 5.3, "PBEsol": 5.0}}, "lowest_form": {"charge": 0, "net_spin_μB": 0, "structure_in_r²SCAN": {"point_group_within_0.04_Å": "m", "in_words": "One W has 5 C at 1.75 to 1.99 Å and 3 C at 2.41 to 2.42 Å, and lies 0.23 Å from a site of C, which in the perfect crystal has 4 neighbours at a mean 1.54 Å. One C lies between the sites, with 2 C at 1.30 to 1.32 Å and 1 W at 1.75 Å. One C has 3 C at 1.30 to 1.44 Å, and lies 0.56 Å from a site of C, which in the perfect crystal has 4 neighbours at a mean 1.54 Å. The host's other largest moves are C by 0.38 Å, C by 0.38 Å, C by 0.37 Å and C by 0.36 Å.", "nearest_atoms_Å": ["C -0.52 0.52 -0.28", "C -0.17 0.17 0.92", "W 0.69 -0.69 -0.64", "C -1.40 1.40 -0.74", "C -1.21 -0.65 1.49", "C 0.65 1.21 1.49", "C -0.56 -1.66 -1.60", "C 1.66 0.56 -1.60", "C 1.63 -1.63 0.67", "C 2.39 -2.39 -0.44", "C 2.41 -0.52 -2.34", "C 0.52 -2.41 -2.34"]}, "Bader_charges_and_volumes_in_r²SCAN": "W +1.59 e and 9.5 Å³; C -0.40 e and 5.8 Å³; C -0.14 e and 5.3 Å³", "elastic_dipole_eV": {"r²SCAN": [58.5, 58.5, 88.0, -19.1, 19.1, -0.3], "HSE06": [59.3, 59.3, 88.5, -19.3, 19.3, -0.3], "PBEsol": [56.7, 56.7, 84.2, -18.4, 18.4, -0.5]}, "relaxation_volume_Å3": {"r²SCAN": 24.3, "HSE06": 23.5, "PBEsol": 23.4}}, "saddle": {"charge": 0, "net_spin_μB": 0, "structure_in_r²SCAN": {"point_group_within_0.04_Å": "1", "in_words": "One W lies between the sites, with 10 C at 1.86 to 2.25 Å. One C lies between the sites, with 1 C at 1.35 Å and 3 C at 1.50 to 1.57 Å. One C has 3 C at 1.35 to 1.43 Å, and lies 0.45 Å from a site of C, which in the perfect crystal has 4 neighbours at a mean 1.54 Å. A site of C, which in the perfect crystal has 4 neighbours at a mean 1.54 Å, is empty, with 2 C at 1.47 to 1.49 Å and 2 C at 1.77 to 1.79 Å from its middle. The host's other largest moves are C by 0.53 Å, C by 0.53 Å, C by 0.38 Å and C by 0.34 Å. The largest moments, in μB, are -0.38 on C and 0.24 on W.", "nearest_atoms_Å": ["C -0.14 -0.55 0.54", "C 1.20 -0.63 0.61", "W -0.92 0.97 -0.93", "C 1.80 0.23 1.58", "C 1.80 -1.60 -0.25", "C -0.83 -0.99 -0.72", "C -0.83 0.71 0.99", "C -0.34 -1.65 1.64", "C 1.02 1.14 -1.22", "C -2.10 0.36 -2.23", "C -2.15 2.26 -0.32", "C 0.10 1.98 -2.17", "C -3.00 1.19 -1.17", "C -1.20 3.09 -1.06", "C -1.05 1.12 -3.08"]}, "Bader_charges_and_volumes_in_r²SCAN": "W +1.81 e and 8.6 Å³; C +0.00 e and 4.8 Å³; C -0.06 e and 5.7 Å³", "elastic_dipole_eV": {"r²SCAN": [95.1, 66.5, 69.9, -28.8, -7.3, -7.2], "HSE06": [95.1, 68.0, 71.3, -29.7, -6.6, -7.5], "PBEsol": [88.9, 66.5, 66.5, -34.6, -2.4, 2.4]}, "relaxation_volume_Å3": {"r²SCAN": 27.4, "HSE06": 26.6, "PBEsol": 26.3}}, "hop": {"largest_moves_between_its_ends": "C by (0.1, -0.5, 0.5) Å", "barrier_eV": {"r²SCAN": 3.97, "HSE06": 4.2, "PBEsol": 3.83}, "migration_dipole_eV": {"r²SCAN": [26.7, -1.9, 1.5, -28.8, -7.3, -7.2], "HSE06": [26.0, -1.0, 2.2, -29.7, -6.6, -7.5], "PBEsol": [23.0, 0.6, 0.6, -34.6, -2.4, 2.4]}, "migration_volume_Å3": {"r²SCAN": 3.1, "HSE06": 3.1, "PBEsol": 2.9}, "slopes_of_the_barrier": {"meV_per_%_of_biaxial_strain": {"(0 0 1)": {"r²SCAN": -245, "HSE06": -244, "PBEsol": -234}, "(0 1 0)": {"r²SCAN": -286, "HSE06": -284, "PBEsol": -234}, "(1 0 0)": {"r²SCAN": 61, "HSE06": 51, "PBEsol": 49}}, "meV_per_%_of_strain_under_uniaxial_stress": {"[1 1 0]": {"r²SCAN": -48, "HSE06": -45, "PBEsol": -140}, "[1 -1 0]": {"r²SCAN": -194, "HSE06": -197, "PBEsol": -91}, "[1 0 -1]": {"r²SCAN": -216, "HSE06": -208, "PBEsol": -140}, "[0 1 1]": {"r²SCAN": 322, "HSE06": 325, "PBEsol": 374}, "[1 0 1]": {"r²SCAN": -67, "HSE06": -74, "PBEsol": -91}, "[0 1 -1]": {"r²SCAN": -261, "HSE06": -275, "PBEsol": -326}}}, "classical_rates_with_an_assumed_prefactor_of_1e13_per_s": {"at_400_°C": {"log10_of_hops_per_s": {"r²SCAN": -16.7, "HSE06": -18.5, "PBEsol": -15.6}, "factor_at_1_GPa_of_pressure": {"r²SCAN": 0.72, "HSE06": 0.72, "PBEsol": 0.73}, "range_of_the_methods_in_decades": 2.8}, "at_1000_°C": {"log10_of_hops_per_s": {"r²SCAN": -2.7, "HSE06": -3.6, "PBEsol": -2.1}, "factor_at_1_GPa_of_pressure": {"r²SCAN": 0.84, "HSE06": 0.84, "PBEsol": 0.85}, "range_of_the_methods_in_decades": 1.5}}}, "agreement_of_the_methods": "Each of the defect's volumes and slopes has 3 methods. Of the 12 that aren't close to zero, they agree on every sign, and their range is a median 19% of the largest size.", "series_in_r²SCAN": {"hydrostatic_pressure": {"volume_change_%": [-1.5, 0.0, 1.5], "pressure_GPa": [6.97, 0.0, -6.56], "lowest_form": {"change_in_formation_energy_meV": [1039, 0, -1012], "mean_distance_from_W_to_its_4_nearest_C_Å": [1.821, 1.827, 1.833]}, "saddle": {"change_in_formation_energy_meV": [1173, 0, -1142], "mean_distance_from_W_to_its_6_nearest_C_Å": [1.911, 1.919, 1.928]}, "barrier_eV": [4.105, 3.971, 3.841]}, "biaxial_strain_on_(0 0 1)_unless_another_is_named": {"strain_%": [-2.0, -1.0, 0.0, 1.0, 2.0], "stress_GPa": [-26.07, -12.54, 0.0, 11.62, 22.38], "volume_change_per_unit_strain": 1.78, "lowest_form": {"plane": ["(0 0 1)", "(0 0 1)", null, "(0 1 0)", "(0 1 0)"], "change_in_formation_energy_meV": [2016, 994, 0, -1324, -2617], "mean_distance_from_W_to_its_4_nearest_C_Å": [1.812, 1.82, 1.827, 1.834, 1.842]}, "saddle": {"plane": ["(1 0 0)", "(1 0 0)", null, "(0 1 0)", "(0 1 0)"], "change_in_formation_energy_meV": [2347, 1174, 0, -1493, -2978], "mean_distance_from_W_to_its_6_nearest_C_Å": [1.906, 1.91, 1.919, 1.929, 1.943]}, "barrier_eV": [4.302, 4.15, 3.971, 3.802, 3.609]}, "uniaxial_stress_along_[1 1 0]_unless_another_is_named": {"strain_%": [-1.0, 0.0, 1.0], "stress_GPa": [-12.3, 0.0, 11.54], "volume_change_per_unit_strain": 0.88, "lowest_form": {"direction": ["[1 0 -1]", null, "[1 0 1]"], "change_in_formation_energy_meV": [470, 0, -848], "mean_distance_from_W_to_its_4_nearest_C_Å": [1.825, 1.827, 1.832]}, "saddle": {"direction": ["[0 1 1]", null, "[0 1 -1]"], "change_in_formation_energy_meV": [274, 0, -918], "mean_distance_from_W_to_its_6_nearest_C_Å": [1.915, 1.919, 1.921]}, "barrier_eV": [3.774, 3.971, 3.901]}}, "run_times": ["r²SCAN relaxation and search for lower states of the perfect supercell, in the DFT code (256 atoms): 114 s on 8 vCPUs (AMD EPYC).", "r²SCAN relaxation and search for lower states, in the DFT code (257 atoms): 218 s on 8 vCPUs (Intel Xeon).", "r²SCAN relaxations and searches for lower states under strain of the perfect supercell, in the DFT code, 8 runs (256 atoms): 126 to 241 s each on 8 vCPUs (AMD EPYC).", "r²SCAN relaxations and searches for lower states under strain, in the DFT code (257 atoms): 1,212 s on 8 vCPUs (AMD EPYC).", "r²SCAN saddle search and search for lower states, in the DFT code (257 atoms): 2,271 s on 8 vCPUs (AMD EPYC).", "r²SCAN saddle searches and searches for lower states under strain, in the DFT code (257 atoms): 7,020 s on 8 vCPUs (AMD EPYC).", "HSE06 relaxation and search for lower states of the perfect supercell, in the DFT code (256 atoms): 571 s on 8 vCPUs (AMD EPYC).", "HSE06 relaxation and search for lower states, in the DFT code (257 atoms): 3,032 s on 8 vCPUs (Intel Xeon).", "HSE06 saddle search and search for lower states, in the DFT code (257 atoms): 24,373 s on 8 vCPUs (Intel Xeon).", "PBEsol relaxation and search for lower states of the perfect supercell, in the DFT code (256 atoms): 39 s on 8 vCPUs (AMD EPYC).", "PBEsol relaxation and search for lower states, in the DFT code (257 atoms): 66 s on 8 vCPUs (AMD EPYC).", "PBEsol saddle search and search for lower states, in the DFT code (257 atoms): 1,665 s on 8 vCPUs (Intel Xeon)."]}